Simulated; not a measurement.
{"formula": "NbW2Mo", "space_group": "Fm-3m", "property": "orbital make-up of the electronic states", "method": {"name": "r²SCAN, with Löwdin's projections of the states", "program": "our DFT code", "known_error": "In our tests on 61 crystals, our DFT code and VASP agreed within 0.05 eV on a centre and 1 point on a share nine times in ten, but another choice of orbitals often changes a share by 10 to 60% of itself, and typically moves a centre by 0.1 eV, or by 0.3 for an early metal's d and 0.7 for a metal's p."}, "notes": ["Our DFT code projects the states on free atoms' orbitals, made orthogonal by Löwdin's method, and our own script averages over energy, so counts and shares are approximate.", "A shell's centre is the mean energy of the middle 80% of its filled states, over all its element's atoms, and its marks are the means around their 10% and 90% points. Its count includes its share of the bonds, so a formally empty shell has one too.", "Energies are from the Fermi level, and states are counted down to −17 eV. A shell may have gaps between its marks, so its centre is a mean and needn't be a level. Weight in a distant band can pull a mark far out, and the centre too.", "Densities of states are of both spins, and are converged to about 5%, except beside narrow peaks and in dips. Those at the Fermi level are averaged over about 0.1 eV, so beside a steep edge they take in its tail.", "The rest of the states lies in shells that aren't named, such as most elements' outer s, or in no orbital, as between the atoms. Most metals' empty p shells aren't projected on, so their neighbours' counts and shares take in part of that weight.", "These states are calculated without spin–orbit coupling, which would split W 5d."], "caution": "The crystal's structure or ground state is in some doubt; see the notes after the results.", "values": {"filled_shells": {"Nb 4d": {"electrons_per_atom": 4.3, "centre_eV": -2.5, "lower_mark_eV": -4.7, "upper_mark_eV": -0.8}, "W 5d": {"electrons_per_atom": 4.9, "centre_eV": -2.51, "lower_mark_eV": -4.5, "upper_mark_eV": -0.9}, "Mo 4d": {"electrons_per_atom": 5.2, "centre_eV": -2.7, "lower_mark_eV": -4.6, "upper_mark_eV": -1.0}}, "states_at_the_fermi_level_per_eV_per_atom": 0.43, "mean_states_per_eV_per_atom_in_ranges_from_the_fermi_level": {"−1.5 to 0 eV": 0.97, "−0.3 to 0 eV": 0.46, "0 to 0.3 eV": 0.37, "0 to 1.5 eV": 0.55}, "shares_at_the_fermi_level_percent": {"W 5d": 41, "Mo 4d": 22, "Nb 4d": 16, "the rest": 20}, "states_at_the_fermi_level_per_eV_per_atom_of_its_element": {"Nb 4d": 0.28, "W 5d": 0.35, "Mo 4d": 0.38}}, "structure": {"cell": {"a": 6.383}, "sites": [["Nb", "4a", 0, 0, 0], ["W", "8c", 0.25, 0.25, 0.25], ["Mo", "4b", 0.5, 0.5, 0.5]], "relaxed_in": "r²SCAN", "starting_structure": "a calculated one from the Alexandria database"}, "ground_state": {"method": "r²SCAN", "program": "our DFT code", "energy_above_hull_meV_per_atom": 40, "magnetic_order": "none"}, "notes_on_the_results": {"notes": ["Within 1.5 eV of the Fermi level the density of states, per eV and atom and averaged over about 0.1 eV, is highest (1.64) at −1.40 eV. Within 1.5 eV of the Fermi level it is lowest (0.30) at +0.30 eV.", "The remaining notes are on the crystal's structure and ground state.", "Another structure of this formula, one from OQMD in space group F-43m, lies 38 meV per atom below the crystal."]}, "run_times": {"this_property": ["Our DFT code, r²SCAN single point with density of states (4 atoms, 10×10×10 k-mesh, 18×18×18 k-mesh for the density of states): 15 s on 4 vCPUs (Intel Xeon)."]}}